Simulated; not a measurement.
{"formula": "C15H13F", "space_group": "Cc", "property": "point defect", "of": {"defect": "F vacancy"}, "method": {"name": "r²SCAN+rVV10 supercell at one k-point, searched from several starting structures in PBEsol, corrected for its size, and set against HSE06's band edges", "program": "VASP 6.6.1, with our DFT code for the band edges and the permittivity, and pydefect 0.10.1 for the correction", "known_error": "Seven anion vacancies' levels were 0.6 eV from measured ones on average; formation energies were 0.5 eV off for Schottky and Frenkel pairs, nearly all in halides, and a like calculation of neutral oxygen vacancies was 0.8 eV off."}, "notes": ["Charges from +3 to −1 were calculated, in a supercell of 116 atoms whose images lie 9.4 Å apart. There, at one mean-value k-point, away from Γ, VASP relaxed nine defect structures with PBEsol, and then, with r²SCAN+rVV10, the best at each charge that the defect held. A relaxation stops, often at its first step in the second functional, once it is predicted to gain under 4 meV more in the first or 8 meV in the second, and that gain is counted. One that runs out of steps may have up to 50 meV left. The size correction (after Kumagai and Oba) uses a static permittivity of 2.8 to 3.3 by axis.", "Only the nearest neighbours are listed, so longer bonds may be left out.", "The remaining notes are on the crystal's structure and ground state.", "In a crystal of molecules, the gap in r²SCAN+rVV10 was typically 35 to 45% narrower than by G₀W₀ in our tests."], "caution": "Some of these results are doubtful; see the notes after them.", "structure": {"cell": {"a": 7.68, "b": 17.236, "c": 8.01, "beta": 92.86}, "sites": [["C", "4a", 0, 0.0322, 0], ["C", "4a", 0.0069, 0.2703, 0.5576], ["C", "4a", 0.0523, 0.0901, 0.1128], ["C", "4a", 0.1819, 0.2661, 0.5575], ["C", "4a", 0.2371, 0.1378, 0.7001], ["C", "4a", 0.2416, 0.3942, 0.4235], ["C", "4a", 0.2718, 0.1904, 0.5732], ["C", "4a", 0.291, 0.3361, 0.5386], ["C", "4a", 0.3241, 0.0671, 0.7116], ["C", "4a", 0.3456, 0.4591, 0.4036], ["C", "4a", 0.3718, 0.291, 0.0524], ["C", "4a", 0.3987, 0.1708, 0.4608], ["C", "4a", 0.4499, 0.3443, 0.6307], ["C", "4a", 0.4456, 0.0472, 0.596], ["C", "4a", 0.4832, 0.0997, 0.4706], ["H", "4a", 0.0118, 0.5084, 0.1038], ["H", "4a", 0.0791, 0.4145, 0.8805], ["H", "4a", 0.0804, 0.0188, 0.4859], ["H", "4a", 0.1743, 0.0848, 0.1859], ["H", "4a", 0.1223, 0.3877, 0.3472], ["H", "4a", 0.1433, 0.1525, 0.792], ["H", "4a", 0.2793, 0.2795, 0.9469], ["H", "4a", 0.2969, 0.2904, 0.1651], ["H", "4a", 0.2977, 0.028, 0.813], ["H", "4a", 0.3077, 0.5024, 0.3105], ["H", "4a", 0.4306, 0.212, 0.3648], ["H", "4a", 0.4273, 0.3485, 0.0385], ["H", "4a", 0.4933, 0.2989, 0.717], ["F", "4a", 0.4316, 0.1583, 0.058]], "relaxed_in": "r²SCAN+rVV10", "starting_structure": "a measured one from the Crystallography Open Database"}, "values": {"stable_charges": null, "transition_levels": null, "formation_energy_with_fermi_level_at_valence_band_top_eV": null, "formation_energy_with_fermi_level_in_mid_gap_eV": null}, "ground_state": {"method": "r²SCAN+rVV10", "program": "our DFT code", "energy_above_hull_meV_per_atom": 170, "magnetic_order": "none"}, "notes_on_the_results": {"notes": ["The band edges are HSE06's, by our DFT code, 4.2 eV apart. Aligned by the mean electrostatic potential, HSE06's valence-band top lies 0.38 eV below r²SCAN+rVV10's, and its conduction-band bottom 0.39 eV above r²SCAN+rVV10's, whose gap is 3.45 eV with the supercell's settings. Unless it is said below, a deep level stays put while those edges move, so its depth changes by that edge's shift.", "The defect's levels aren't settled, since at a charge of +3 the whole cell rearranged. Started from the same rearrangement, the perfect supercell gains nothing that matters in PBEsol, so the rearrangement is the defect's own, and reaches too far for this cell.", "The study goes on without counting those runs of the defect, so none of the numbers below is settled. That leaves no calculated state at a charge of +3, though one there may be stable. It may lie far lower, so any formation energy below may be far too high, and any charge beyond those that were calculated is a guess. As the Fermi level rises through the gap, the defect's charge goes from +1 to 0, then −1. (+1/0) lies 0.36 eV above the valence-band top and 3.86 eV below the conduction-band bottom. (0/−1) lies 3.58 eV above the valence-band top and 0.65 eV below the conduction-band bottom.", "At a charge of +1, one H atom nearby moves 1.1 Å, and then has 1 C at 1.08 Å, while 2 other H atoms move 0.7 to 0.8 Å, and two C have formed a bond of 1.66 Å. At a charge of 0, with one unpaired electron and 66% of the atoms' spin on one C, its nearest C (at first 1.36 Å away) moves about 0.05 Å outwards. At a charge of −1, its nearest C (at first 1.36 Å away) moves about 0.2 Å inwards.", "Formation energy, not settled: 1.40 eV with the Fermi level in mid-gap (1.04 eV at the valence-band top and 0.75 eV at the conduction-band bottom), with a chemical potential, counted from the element at 0 K, of −3.03 eV for F, in equilibrium with elemental C, solid CH₄ from the Materials Project and solid HF from our own calculations. By these energies the crystal can't form from F₂ and H₂ at 1000 K and 1 bar (−1.09 eV for F and −0.71 eV for H), so, of the growths that its competing phases allow, the one that needs the least of those gases is taken, whether or not it is the best. These energies put the crystal 170 meV per atom above its competing phases of other formulas, so it is taken as level with them, which narrows the chemical potentials' range or fixes them.", "At a charge of −1 the defect can capture a hole from the valence-band top, which frees 3.58 eV. Its luminescence isn't settled, since its levels aren't, so these numbers are only for information. The atoms then move, by 2.1 amu^½ Å in mass-weighted distance, and give 0.53 eV to phonons, so the emission peaks at 3.05 eV. Of that relaxation, 0.03 eV is the correction for the cell's size, mostly for the ions' polarisation beyond it. The motion and its forces are only those within the cell. By the forces that set off that motion, the phonons' mean energy is 107 meV, and so the Huang–Rhys factor is 4.9. That makes the band 0.56 eV wide at half its height in the cold, and 0.57 eV at 300 K. The two states' parabolas cross 4.4 eV up, which is the classical barrier to capture without light. Any error in HSE06's gap passes into these energies.", "At a charge of +3 and −1 at least one starting structure didn't settle, or rearranged the whole cell, and is left out.", "The remaining notes are on the crystal's structure and ground state.", "Its volume ends 6% smaller than in the measured structure from which it began. The calculation leaves out thermal and zero-point expansion."]}, "run_times": {"this_property": ["Our DFT code, r²SCAN single point, 2 runs (58 atoms): 8 s (3×3×3 k-mesh) and 33 s (90 k-points) on 16 vCPUs.", "Our DFT code, r²SCAN single point with band energies, 3 runs (58 atoms): from 10 s (36 k-points, bands at 4 k-points) to 32 s (3×3×3 k-mesh, bands at 65 k-points) on 16 vCPUs (AMD EPYC), summing to 56 s.", "Our DFT code, HSE06 single point with band energies (58 atoms, 12 k-points, bands at 2 k-points): 2.3 min on 16 vCPUs (AMD EPYC).", "Our DFT code, r²SCAN DFPT Γ-point phonons, permittivity and Born charges with their ground state (58 atoms, 3×3×3 k-mesh, further k-points of its own for the field's response): 3.0 min on 16 vCPUs (AMD EPYC).", "pydefect, finite-size charge corrections, 10 runs: 2 to 5 s each on 4 vCPUs, summing to 26 s.", "Its runs, timed or not, include those on the perfect crystal, and any on an element, but not those behind its hull of competing phases."]}}